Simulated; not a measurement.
{"formula": "Sr2MnPd4As3", "space_group": "P-4m2", "property": "orbital make-up of the electronic states", "method": {"name": "r²SCAN, with Löwdin's projections of the states", "program": "our DFT code", "known_error": "In our tests on 61 crystals, our DFT code and VASP agreed within 0.05 eV on a centre and 1 point on a share nine times in ten, but another choice of orbitals often changes a share by 10 to 60% of itself, and typically moves a centre by 0.1 eV, or by 0.3 for an early metal's d and 0.7 for a metal's p."}, "notes": ["Our DFT code projects the states on free atoms' orbitals, made orthogonal by Löwdin's method, and our own script averages over energy, so counts and shares are approximate.", "A shell's centre is the mean energy of the middle 80% of its filled states, over all its element's atoms, and its marks are the means around their 10% and 90% points. Its count includes its share of the bonds, so a formally empty shell has one too.", "Energies are from the Fermi level, and states are counted down to −12 eV, or −17 for As 4s and As 4p. A shell may have gaps between its marks, so its centre is a mean and needn't be a level. Weight in a distant band can pull a mark far out, and the centre too.", "Densities of states are of both spins, and are converged to about 5%, except beside narrow peaks and in dips. Those at the Fermi level are averaged over about 0.1 eV, so beside a steep edge they take in its tail.", "The rest of the states lies in shells that aren't named, such as most elements' outer s, or in no orbital, as between the atoms. Most metals' empty p shells aren't projected on, so their neighbours' counts and shares take in part of that weight.", "The empty d shell of Sr is projected on for the shares, and not for the counts.", "The d shell of Sr is wide enough to take in part of the neighbours' states, so its weight at the Fermi level can be too high.", "The remaining notes are on the crystal's structure and ground state.", "r²SCAN can give a metal moments that are too large, or that the real one lacks, and can choose the wrong order."], "structure": {"cell": {"a": 4.354, "c": 10.467}, "sites": [["Sr", "2g", 0, 0.5, 0.2577], ["Mn", "1a", 0, 0, 0], ["Pd", "1c", 0.5, 0.5, 0.5], ["Pd", "1d", 0, 0, 0.5], ["Pd", "2g", 0, 0.5, 0.8692], ["As", "1b", 0.5, 0.5, 0], ["As", "2g", 0, 0.5, 0.6303]], "relaxed_in": "r²SCAN", "starting_structure": "a calculated one from the Alexandria database"}, "values": {"filled_shells": {"Mn 3d": {"electrons_per_atom": 5.5, "centre_eV": -3.63, "lower_mark_eV": -4.9, "upper_mark_eV": -2.0}, "Pd 4d": {"electrons_per_atom": 9.4, "centre_eV": -3.42, "lower_mark_eV": -5.0, "upper_mark_eV": -1.6}, "As 4s": {"electrons_per_atom": 1.7, "centre_eV": -11.51, "lower_mark_eV": -12.0, "upper_mark_eV": -6.1}, "As 4p": {"electrons_per_atom": 4.0, "centre_eV": -3.58, "lower_mark_eV": -5.6, "upper_mark_eV": -0.6}}, "states_at_the_fermi_level_per_eV_per_atom": 0.46, "mean_states_per_eV_per_atom_in_ranges_from_the_fermi_level": {"−1.5 to 0 eV": 0.53, "−0.3 to 0 eV": 0.46, "0 to 0.3 eV": 0.46, "0 to 1.5 eV": 0.4}, "shares_at_the_fermi_level_percent": {"As 4p": 34, "Pd 4d": 32, "Sr 4d": 15, "Mn 3d": 5, "As 4s": 3, "the rest": 11}, "states_at_the_fermi_level_per_eV_per_atom_of_its_element": {"Sr 4d": 0.35, "Mn 3d": 0.21, "Pd 4d": 0.37, "As 4s": 0.043, "As 4p": 0.53}}, "ground_state": {"method": "r²SCAN", "program": "our DFT code", "energy_above_hull_meV_per_atom": 84, "magnetic_order": "antiferromagnetic"}, "repeats": [{"of": "the analysis of the shells", "report": ["Our own script projected VASP's r²SCAN states of our DFT code's structure on free atoms' orbitals, made orthogonal by Löwdin's method, so counts and shares are approximate.", "Filled states per atom, of the shells that this analysis covers, with their centre, and in brackets their mean energies around the 10% and the 90% mark: Mn 3d, 5.5 electrons at −3.62 eV (−4.88 to −1.97); Pd 4d, 9.4 electrons at −3.41 eV (−5.02 to −1.63); As 4s, 1.7 electrons at −11.57 eV (−12.00 to −6.46); As 4p, 4.0 electrons at −3.59 eV (−5.56 to −0.60).", "Energies are from the Fermi level, and states are counted down to −12 eV, or −17 for As 4s and As 4p. A shell may have gaps between its marks, and a little weight in a distant band can pull either one far out."]}, {"of": "the analysis of the Fermi level", "report": ["Our own script projected VASP's r²SCAN states of our DFT code's structure on free atoms' orbitals, made orthogonal by Löwdin's method, so counts and shares are approximate.", "States at the Fermi level, per eV and per atom of each element: Sr 4d 0.366, Mn 3d 0.221, Pd 4d 0.382, As 4s 0.042 and As 4p 0.546. So the states there are 15% Sr 4d, 5% Mn 3d, 32% Pd 4d, 3% As 4s, 34% As 4p and 11% in other orbitals. The d shell of Sr is wide enough to take in part of its neighbours' states, so its share can be too high.", "All the states, of both spins, per eV and atom: 0.479 at the Fermi level. Below it they average 0.452 over 0.3 eV and 0.526 over 1.5 eV, and above it 0.461 and 0.397.", "Within 1.5 eV of the Fermi level, and averaged over about 0.1 eV, that density is highest (0.69) at −0.70 eV. It is lowest (0.30) at +1.40 eV."]}], "notes_on_the_results": {"notes": ["Within 1.5 eV of the Fermi level the density of states, per eV and atom and averaged over about 0.1 eV, is highest (0.69) at −0.70 eV. Within 1.5 eV of the Fermi level it is lowest (0.30) at +1.40 eV."]}, "run_times": {"this_property": ["Our DFT code, r²SCAN single point with density of states, 2 runs (20 atoms, 144 k-points, 847-point k-mesh for the density of states, spin-polarised): 6.1 to 9.6 min each on 16 vCPUs (Intel Xeon).", "Of these, the runs added for the analysis of the shells (methods run: r²SCAN) used 98 vCPU-minutes.", "Of these, the runs added for the analysis of the Fermi level (methods run: r²SCAN) used 2.6 vCPU-hours.", "A calculation may also rest on runs that weren't added for it."]}}